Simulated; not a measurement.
{"material": "Ti₃Rh₅ on SiGe(001)", "family": "metallic compounds on silicon and germanium", "design": {"semiconductor": "SiGe", "face": "(001)", "contact": "Ti3Rh5"}, "name": "Ti₃Rh₅ on SiGe(001)", "semiconductor": "SiGe", "semiconductor_face": "(001)", "contact": "Ti3Rh5", "contact_structure": "relaxed from COD 1523696", "contact_space_group": "Pbam", "spin": "none, so any magnetic order is left out", "terminating_element": null, "segregated_element": null, "method": "Periodic cells of alternating semiconductor and contact, each with two interfaces and its own orientation of the contact, which takes the strain. The learned potential PET-MAD chose each cell's endings and arrangement. Our DFT code then relaxed all but the semiconductor's middle in r²SCAN (PAW, 480 eV). A barrier joins r²SCAN's Fermi level to the bulk's HSE06 band edges through the electrostatic potential in that middle, with spin–orbit coupling in the valence edge. It and the interface energy are means of the cell's two interfaces. The interface energy is against the bulk semiconductor and the strained contact, whose strain energy is the learned potential's, at the chemical potentials given, and against the pure element for any added atoms. A relaxation has settled once its forces are under 0.12 eV/Å and the next step promises under 0.03 eV, or once they are under 0.35 eV/Å and two steps have gained under 0.03 eV.", "check_against_measurements": {"summary": "This method failed its comparison with measurements on such contacts. Against published barriers of 12 compound contacts on Si and Ge, half of them sputtered nitrides and most with one reading, it was 0.30 eV off (root mean square). The difference between two contacts was 0.36 eV off, which is worse than the 0.26 eV of predicting none, and had the right sign in only 7 of 18 pairs that differ by 0.2 eV or more. Three of the nitrides, including the worst miss, had an amorphous layer at the interface, which the calculation lacks, but it fails without them too. SiGe and interface energies are unchecked. So these values are this method's, and aren't known to be a real contact's.", "properties": {}}, "notes": ["every interface is clean and at 0 K; the search lets the outer 3 to 4 Å of each crystal mix, which for a reactive metal can take up most or all of the contact, as that may be only 11 Å thick", "the search is short and can miss the lowest arrangement, and the barriers have no image lowering or band bending", "the k-mesh is shifted to leave out the zone's centre, so states at a band's very edge aren't sampled; a negative barrier means that the Fermi level lies in the band, and its size is rough", "VASP supplied the band edges' small steps from the k-mesh to the true extrema, and the spin–orbit shift", "SiGe is an ordered crystal, which stands for the alloy with equal parts"], "caution": "Some of these results are doubtful; see the notes after them.", "electron_barrier_eV": 0.67, "hole_barrier_eV": 0.36, "hse06_band_gap_eV": 1.03, "interface_energy_J_per_m2": 0.32, "values_are": "means over the cells", "cells_without_a_result": 0, "barrier_standard_error_eV": 0.1, "barrier_standard_error_is": "from the 0.14 eV by which such a contact's cells usually scatter", "chemical_potentials_against_the_elements_eV": {"Si": 0.01, "Ge": 0.01, "Ti": -1.13, "Rh": -0.67}, "cells": [{"contact_face": "(010)", "contact_strains_percent": [3.3, 1.2], "area_angstrom2": 92.2, "formula": "Ge48Rh49Si55Ti26", "electron_barrier_eV": 0.64, "hole_barrier_eV": 0.39, "interface_energy_J_per_m2": 0.48, "depth_of_the_deepest_atom_whose_bonding_differs_from_the_bulks_angstrom": 4.1, "k_mesh": [6, 2, 1], "largest_force_eV_per_angstrom": 0.065, "relaxation_settled": true, "thickest_mixed_layer_angstrom": 2.3, "contact_atoms": 75, "contact_atoms_over_3.6_angstrom_from_the_semiconductors": 32, "structure_from_the_learned_potential": {"lattice_angstrom": [[3.921, 3.921, 0.0], [-11.762, 11.762, 0.0], [2.015, -2.112, 34.68]], "species": ["Rh", "Rh", "Rh", "Rh", "Rh", "Rh", "Rh", "Rh", "Ti", "Ti", "Ti", "Ti", "Rh", "Rh", "Rh", "Rh", "Si", "Si", "Si", "Si", "Si", "Ti", "Rh", "Rh", "Si", "Ge", "Ge", "Si", "Ge", "Ge", "Rh", "Ge", "Ge", "Rh", "Si", "Si", "Si", "Si", "Si", "Si", "Ge", "Ge", "Ge", "Ge", "Ge", "Ge", "Si", "Si", "Si", "Si", "Si", "Si", "Ge", "Ge", "Ge", "Ge", "Ge", "Ge", "Si", "Si", "Si", "Si", "Si", "Si", "Ge", "Ge", "Ge", "Ge", "Ge", "Ge", "Si", "Si", "Si", "Si", "Si", "Si", "Ge", "Ge", "Ge", "Ge", "Ge", "Ge", "Si", "Si", "Si", "Si", "Si", "Si", "Ge", "Ge", "Ge", "Ge", "Ge", "Ge", "Si", "Si", "Si", "Si", "Si", "Si", "Ge", "Ge", "Ge", "Ge", "Ge", "Ge", "Si", "Si", "Si", "Si", "Si", "Si", "Ge", "Ge", "Ge", "Ge", "Ge", "Ge", "Ti", "Rh", "Si", "Si", "Rh", "Si", "Rh", "Rh", "Rh", "Si", "Si", "Si", "Ti", "Ti", "Rh", "Ti", "Rh", "Rh", "Rh", "Ti", "Rh", "Rh", "Rh", "Rh", "Ti", "Ti", "Ti", "Ti", "Rh", "Rh", "Rh", "Rh", "Rh", "Rh", "Rh", "Rh", "Ti", "Ti", "Ti", "Ti", "Rh", "Rh", "Rh", "Rh", "Ti", "Ti", "Ti", "Ti", "Rh", "Rh", "Rh", "Rh", "Rh", "Rh", "Rh", "Rh", "Ti", "Ti", "Ti", "Ti"], "cartesian_positions_angstrom": [[-0.088, 4.008, -14.793], [-6.115, 9.989, -14.856], [-3.196, 6.983, -14.62], [-9.092, 12.719, -14.667], [-7.145, 14.718, -14.56], [-4.16, 11.915, -14.519], [-1.229, 8.99, -14.399], [-2.092, 2.124, -14.352], [-5.733, 7.461, -13.658], [0.233, 1.344, -13.561], [-8.712, 10.249, -13.555], [-2.924, 4.446, -13.423], [-0.799, 6.078, -13.053], [-6.714, 12.289, -13.119], [2.152, 3.252, -13.02], [-3.919, 9.476, -13.006], [-2.216, 7.927, -12.58], [-6.238, 10.004, -12.534], [-0.408, 3.704, -12.454], [-8.973, 12.805, -12.24], [-7.25, 14.541, -12.176], [1.607, 5.669, -11.948], [-7.682, 8.229, -11.768], [-5.079, 5.777, -11.379], [-5.191, 8.128, -11.218], [-2.664, 5.996, -10.984], [-0.121, 7.48, -10.872], [-5.991, 12.047, -10.877], [-0.141, 1.403, -10.674], [1.451, 3.504, -10.546], [-9.927, 11.672, -10.341], [-7.847, 10.256, -10.328], [-4.134, 10.084, -10.206], [-1.554, 3.735, -10.263], [-6.699, 13.581, -9.142], [-1.993, 9.798, -9.156], [1.387, 5.769, -9.07], [-9.103, 13.657, -9.064], [-1.112, 5.949, -9.04], [-6.078, 9.9, -8.77], [-9.848, 11.726, -7.709], [-1.913, 7.843, -7.696], [-1.902, 3.925, -7.682], [-5.886, 7.791, -7.634], [1.993, 3.862, -7.617], [-5.951, 11.886, -7.495], [-7.84, 7.858, -6.23], [-7.926, 11.744, -6.228], [0.033, 7.876, -6.285], [-3.888, 7.825, -6.278], [0.01, 0.031, -6.255], [0.016, 3.878, -6.254], [-7.841, 9.802, -4.852], [-7.841, 13.722, -4.852], [-3.921, 5.881, -4.852], [-3.921, 9.802, -4.852], [0.0, 1.96, -4.852], [0.0, 5.881, -4.852], [-5.881, 5.881, -3.465], [-5.881, 9.802, -3.465], [1.96, 5.881, -3.465], [-1.96, 5.881, -3.465], [-9.802, 9.802, -3.465], [1.96, 1.96, -3.465], [-5.881, 7.841, -2.079], [-5.881, 11.762, -2.079], [-1.96, 3.921, -2.079], [-1.96, 7.841, -2.079], [-9.802, 11.762, -2.079], [1.96, 3.921, -2.079], [0.0, 7.841, -0.693], [-3.921, 7.841, -0.693], [0.0, 0.0, -0.693], [0.0, 3.921, -0.693], [-3.921, 11.762, -0.693], [-7.841, 11.762, -0.693], [-3.921, 5.881, 0.693], [-3.921, 9.802, 0.693], [0.0, 1.96, 0.693], [0.0, 5.881, 0.693], [-7.841, 9.802, 0.693], [-7.841, 13.722, 0.693], [1.96, 5.881, 2.079], [-1.96, 5.881, 2.079], [-9.802, 9.802, 2.079], [1.96, 1.96, 2.079], [-5.881, 5.881, 2.079], [-5.881, 9.802, 2.079], [-1.96, 3.921, 3.465], [-1.96, 7.841, 3.465], [-9.802, 11.762, 3.465], [1.96, 3.921, 3.465], [-5.881, 7.841, 3.465], [-5.881, 11.762, 3.465], [0.0, 0.0, 4.852], [0.0, 3.921, 4.852], [-3.921, 11.762, 4.852], [-7.841, 11.762, 4.852], [0.0, 7.841, 4.852], [-3.921, 7.841, 4.852], [0.074, 1.981, 6.253], [0.085, 5.827, 6.191], [-7.89, 9.83, 6.263], [-7.885, 13.672, 6.288], [-3.952, 5.92, 6.208], [-3.922, 9.81, 6.288], [-1.919, 5.912, 7.465], [2.049, 5.741, 7.624], [-1.946, 9.743, 7.677], [-5.933, 10.035, 7.67], [-9.808, 13.69, 7.782], [-5.935, 13.706, 7.726], [-2.377, 3.883, 8.659], [-5.73, 7.93, 8.834], [-0.966, 7.561, 9.016], [-10.53, 11.712, 9.079], [2.376, 3.876, 9.202], [-5.979, 11.891, 9.422], [-7.752, 9.883, 9.705], [-1.89, 9.587, 10.132], [-3.798, 8.16, 10.228], [-1.043, 4.887, 10.331], [-7.739, 12.818, 11.185], [-6.784, 7.939, 11.19], [0.958, 4.081, 11.268], [-4.77, 10.101, 11.273], [-1.997, 6.924, 11.296], [-9.547, 11.261, 11.279], [-3.759, 5.274, 11.451], [-0.646, 2.323, 11.497], [3.322, 3.394, 12.161], [-5.552, 12.304, 12.208], [-4.679, 7.325, 12.3], [0.37, 6.305, 12.356], [-7.493, 10.177, 12.293], [-1.68, 4.362, 12.534], [1.368, 1.477, 12.465], [-2.654, 9.276, 12.558], [-10.269, 10.457, 13.412], [-7.353, 7.545, 13.504], [-1.458, 1.557, 13.546], [-4.431, 4.465, 13.564], [-8.321, 12.33, 13.766], [-5.471, 9.435, 13.797], [0.498, 3.499, 13.936], [-2.539, 6.439, 13.966], [-6.03, 11.767, 14.662], [2.852, 2.916, 14.682], [-0.152, 5.822, 14.76], [-3.11, 8.79, 14.851], [-7.996, 9.811, 15.096], [0.847, 0.966, 15.142], [-2.11, 3.849, 15.246], [-5.049, 6.829, 15.101], [-7.406, 7.444, 16.035], [-10.358, 10.392, 16.02], [-1.495, 1.514, 16.127], [-4.454, 4.484, 16.107], [-5.338, 9.529, 16.387], [-8.257, 12.469, 16.403], [0.581, 3.622, 16.496], [-2.343, 6.555, 16.474], [-7.487, 10.309, 17.443], [1.339, 1.441, 17.504], [-1.564, 4.405, 17.57], [-4.558, 7.355, 17.412], [-5.51, 12.269, 17.403], [3.287, 3.391, 17.572], [0.393, 6.372, 17.564], [-2.612, 9.296, 17.53], [-6.716, 8.145, 18.585], [-9.623, 11.024, 18.609], [-0.805, 2.247, 18.721], [-3.779, 5.211, 18.582], [-4.676, 10.244, 18.876], [-7.542, 13.074, 18.945], [1.27, 4.312, 19.021], [-1.692, 7.265, 19.002]]}, "structure_relaxed_in_r2scan": {"lattice_angstrom": [[3.921, 3.921, 0.0], [-11.762, 11.762, 0.0], [1.99, -2.123, 34.688]], "species": ["Rh", "Rh", "Rh", "Rh", "Rh", "Rh", "Rh", "Rh", "Ti", "Ti", "Ti", "Ti", "Rh", "Rh", "Rh", "Rh", "Si", "Si", "Si", "Si", "Si", "Ti", "Rh", "Rh", "Si", "Ge", "Ge", "Si", "Ge", "Ge", "Rh", "Ge", "Ge", "Rh", "Si", "Si", "Si", "Si", "Si", "Si", "Ge", "Ge", "Ge", "Ge", "Ge", "Ge", "Si", "Si", "Si", "Si", "Si", "Si", "Ge", "Ge", "Ge", "Ge", "Ge", "Ge", "Si", "Si", "Si", "Si", "Si", "Si", "Ge", "Ge", "Ge", "Ge", "Ge", "Ge", "Si", "Si", "Si", "Si", "Si", "Si", "Ge", "Ge", "Ge", "Ge", "Ge", "Ge", "Si", "Si", "Si", "Si", "Si", "Si", "Ge", "Ge", "Ge", "Ge", "Ge", "Ge", "Si", "Si", "Si", "Si", "Si", "Si", "Ge", "Ge", "Ge", "Ge", "Ge", "Ge", "Si", "Si", "Si", "Si", "Si", "Si", "Ge", "Ge", "Ge", "Ge", "Ge", "Ge", "Ti", "Rh", "Si", "Si", "Rh", "Si", "Rh", "Rh", "Rh", "Si", "Si", "Si", "Ti", "Ti", "Rh", "Ti", "Rh", "Rh", "Rh", "Ti", "Rh", "Rh", "Rh", "Rh", "Ti", "Ti", "Ti", "Ti", "Rh", "Rh", "Rh", "Rh", "Rh", "Rh", "Rh", "Rh", "Ti", "Ti", "Ti", "Ti", "Rh", "Rh", "Rh", "Rh", "Ti", "Ti", "Ti", "Ti", "Rh", "Rh", "Rh", "Rh", "Rh", "Rh", "Rh", "Rh", "Ti", "Ti", "Ti", "Ti"], "cartesian_positions_angstrom": [[-0.182, 3.983, -14.773], [-6.167, 9.943, -14.848], [-3.228, 6.927, -14.636], [-9.14, 12.702, -14.714], [-7.213, 14.69, -14.554], [-4.234, 11.9, -14.484], [-1.276, 8.965, -14.403], [-2.107, 2.058, -14.332], [-5.768, 7.447, -13.657], [0.244, 1.263, -13.505], [-8.738, 10.167, -13.503], [-2.862, 4.44, -13.443], [-0.803, 6.158, -13.086], [-6.826, 12.23, -13.215], [2.111, 3.256, -13.082], [-3.948, 9.478, -13.129], [-2.259, 7.975, -12.525], [-6.222, 10.003, -12.5], [-0.386, 3.724, -12.428], [-8.986, 12.8, -12.24], [-7.28, 14.436, -12.162], [1.583, 5.678, -11.973], [-7.441, 8.09, -11.675], [-5.12, 5.869, -11.351], [-4.895, 8.188, -11.255], [-2.61, 5.95, -11.061], [-0.111, 7.577, -10.918], [-5.847, 12.08, -11.03], [-0.223, 1.269, -10.636], [1.383, 3.52, -10.485], [-9.923, 11.644, -10.361], [-7.748, 10.25, -10.366], [-4.156, 10.106, -10.017], [-1.487, 3.532, -10.192], [-6.678, 13.511, -9.241], [-1.977, 9.833, -9.124], [1.232, 5.779, -8.953], [-9.074, 13.656, -9.118], [-1.194, 5.94, -9.015], [-6.107, 9.917, -8.666], [-9.837, 11.748, -7.756], [-1.91, 7.862, -7.683], [-1.911, 3.935, -7.666], [-5.869, 7.8, -7.594], [1.97, 3.852, -7.593], [-5.943, 11.949, -7.477], [-7.833, 7.855, -6.216], [-7.919, 11.754, -6.224], [0.026, 7.87, -6.27], [-3.878, 7.833, -6.254], [0.021, 0.029, -6.267], [0.005, 3.873, -6.234], [-7.841, 9.802, -4.852], [-7.841, 13.722, -4.852], [-3.921, 5.881, -4.852], [-3.921, 9.802, -4.852], [0.0, 1.96, -4.852], [0.0, 5.881, -4.852], [-5.881, 5.881, -3.465], [-5.881, 9.802, -3.465], [1.96, 5.881, -3.465], [-1.96, 5.881, -3.465], [-9.802, 9.802, -3.465], [1.96, 1.96, -3.465], [-5.881, 7.841, -2.079], [-5.881, 11.762, -2.079], [-1.96, 3.921, -2.079], [-1.96, 7.841, -2.079], [-9.802, 11.762, -2.079], [1.96, 3.921, -2.079], [0.0, 7.841, -0.693], [-3.921, 7.841, -0.693], [0.0, 0.0, -0.693], [0.0, 3.921, -0.693], [-3.921, 11.762, -0.693], [-7.841, 11.762, -0.693], [-3.921, 5.881, 0.693], [-3.921, 9.802, 0.693], [0.0, 1.96, 0.693], [0.0, 5.881, 0.693], [-7.841, 9.802, 0.693], [-7.841, 13.722, 0.693], [1.96, 5.881, 2.079], [-1.96, 5.881, 2.079], [-9.802, 9.802, 2.079], [1.96, 1.96, 2.079], [-5.881, 5.881, 2.079], [-5.881, 9.802, 2.079], [-1.96, 3.921, 3.465], [-1.96, 7.841, 3.465], [-9.802, 11.762, 3.465], [1.96, 3.921, 3.465], [-5.881, 7.841, 3.465], [-5.881, 11.762, 3.465], [0.0, 0.0, 4.852], [0.0, 3.921, 4.852], [-3.921, 11.762, 4.852], [-7.841, 11.762, 4.852], [0.0, 7.841, 4.852], [-3.921, 7.841, 4.852], [0.07, 1.981, 6.239], [0.096, 5.831, 6.188], [-7.895, 9.823, 6.263], [-7.892, 13.67, 6.268], [-3.96, 5.919, 6.196], [-3.919, 9.809, 6.29], [-1.922, 5.899, 7.438], [2.063, 5.738, 7.618], [-1.939, 9.748, 7.671], [-5.932, 10.03, 7.653], [-9.805, 13.677, 7.755], [-5.942, 13.665, 7.706], [-2.379, 3.894, 8.648], [-5.676, 7.923, 8.823], [-0.974, 7.564, 8.984], [-10.485, 11.697, 9.038], [2.426, 3.849, 9.157], [-5.961, 11.939, 9.504], [-7.688, 9.963, 9.598], [-1.835, 9.603, 10.113], [-3.788, 8.283, 10.221], [-1.04, 4.952, 10.299], [-7.709, 12.895, 11.238], [-6.822, 8.012, 11.134], [0.959, 4.103, 11.232], [-4.762, 10.201, 11.306], [-1.975, 6.962, 11.298], [-9.54, 11.231, 11.26], [-3.757, 5.33, 11.439], [-0.621, 2.338, 11.539], [3.302, 3.4, 12.188], [-5.528, 12.388, 12.254], [-4.673, 7.396, 12.25], [0.37, 6.333, 12.357], [-7.478, 10.229, 12.275], [-1.67, 4.371, 12.489], [1.379, 1.47, 12.442], [-2.602, 9.324, 12.539], [-10.262, 10.536, 13.464], [-7.291, 7.6, 13.509], [-1.439, 1.605, 13.585], [-4.364, 4.524, 13.578], [-8.289, 12.344, 13.799], [-5.423, 9.494, 13.806], [0.499, 3.531, 13.932], [-2.528, 6.501, 13.942], [-5.978, 11.843, 14.694], [2.868, 2.971, 14.711], [-0.132, 5.878, 14.755], [-3.063, 8.852, 14.835], [-7.955, 9.88, 15.059], [0.884, 1.001, 15.123], [-2.084, 3.902, 15.212], [-5.006, 6.907, 15.066], [-7.411, 7.461, 16.038], [-10.349, 10.4, 16.045], [-1.492, 1.54, 16.139], [-4.46, 4.51, 16.108], [-5.346, 9.562, 16.365], [-8.252, 12.489, 16.391], [0.576, 3.648, 16.466], [-2.349, 6.572, 16.455], [-7.535, 10.278, 17.445], [1.306, 1.426, 17.476], [-1.601, 4.388, 17.57], [-4.595, 7.351, 17.392], [-5.532, 12.274, 17.426], [3.232, 3.362, 17.597], [0.359, 6.351, 17.567], [-2.648, 9.301, 17.528], [-6.761, 8.107, 18.603], [-9.696, 11.026, 18.633], [-0.848, 2.206, 18.717], [-3.849, 5.166, 18.583], [-4.728, 10.203, 18.873], [-7.617, 13.018, 18.97], [1.218, 4.278, 19.023], [-1.755, 7.22, 18.996]]}}, {"contact_face": "(110)", "contact_strains_percent": [0.4, -4.5], "area_angstrom2": 92.2, "formula": "Ge48Rh62Si54Ti33", "electron_barrier_eV": 0.7, "hole_barrier_eV": 0.33, "interface_energy_J_per_m2": 0.15, "depth_of_the_deepest_atom_whose_bonding_differs_from_the_bulks_angstrom": 4.5, "k_mesh": [4, 2, 1], "largest_force_eV_per_angstrom": 0.05, "relaxation_settled": true, "thickest_mixed_layer_angstrom": 1.8, "contact_atoms": 95, "contact_atoms_over_3.6_angstrom_from_the_semiconductors": 53, "structure_from_the_learned_potential": {"lattice_angstrom": [[7.841, 0.0, 0.0], [0.0, 11.762, 0.0], [-0.059, -1.333, 37.353]], "species": ["Rh", "Rh", "Rh", "Rh", "Ti", "Rh", "Ti", "Rh", "Ti", "Rh", "Ti", "Rh", "Rh", "Rh", "Rh", "Rh", "Ti", "Ti", "Si", "Rh", "Rh", "Rh", "Rh", "Si", "Si", "Si", "Si", "Si", "Si", "Ge", "Rh", "Ge", "Ge", "Ge", "Ge", "Ge", "Si", "Si", "Si", "Si", "Si", "Si", "Ge", "Ge", "Ge", "Ge", "Ge", "Ge", "Si", "Si", "Si", "Si", "Si", "Si", "Ge", "Ge", "Ge", "Ge", "Ge", "Ge", "Si", "Si", "Si", "Si", "Si", "Si", "Ge", "Ge", "Ge", "Ge", "Ge", "Ge", "Si", "Si", "Si", "Si", "Si", "Si", "Ge", "Ge", "Ge", "Ge", "Ge", "Ge", "Si", "Si", "Si", "Si", "Si", "Si", "Ge", "Ge", "Ge", "Ge", "Ge", "Ge", "Si", "Si", "Si", "Si", "Si", "Si", "Ge", "Ge", "Ge", "Ge", "Ge", "Ge", "Si", "Si", "Si", "Si", "Si", "Si", "Rh", "Ge", "Ge", "Ge", "Ge", "Ge", "Ge", "Ti", "Si", "Si", "Rh", "Rh", "Si", "Si", "Rh", "Rh", "Si", "Ti", "Ti", "Rh", "Rh", "Rh", "Rh", "Ti", "Ti", "Rh", "Rh", "Rh", "Rh", "Ti", "Ti", "Rh", "Rh", "Rh", "Rh", "Ti", "Ti", "Rh", "Rh", "Rh", "Rh", "Ti", "Ti", "Ti", "Ti", "Rh", "Rh", "Rh", "Rh", "Ti", "Ti", "Rh", "Rh", "Rh", "Rh", "Ti", "Ti", "Rh", "Rh", "Rh", "Rh", "Ti", "Ti", "Rh", "Rh", "Rh", "Rh", "Ti", "Ti", "Rh", "Rh", "Rh", "Rh", "Ti", "Ti", "Ti", "Ti", "Rh", "Rh", "Rh", "Rh", "Ti", "Ti"], "cartesian_positions_angstrom": [[1.991, 4.423, -15.756], [5.906, 4.429, -15.72], [0.018, 8.888, -15.538], [3.968, 8.883, -15.526], [1.992, 10.318, -14.892], [0.025, 0.111, -14.87], [5.911, 10.309, -14.86], [3.954, 0.124, -14.851], [5.88, 2.017, -14.722], [0.029, 6.229, -14.749], [2.023, 2.0, -14.7], [3.946, 6.212, -14.742], [0.042, 3.656, -13.919], [3.93, 3.586, -13.888], [1.992, 7.948, -13.795], [5.913, 7.935, -13.638], [5.877, 5.345, -13.336], [2.011, 5.235, -13.313], [0.057, 1.548, -12.92], [0.038, 9.732, -12.86], [1.967, 0.058, -12.817], [5.933, 0.1, -12.81], [3.967, 9.795, -12.811], [3.931, 1.384, -12.76], [0.047, 7.371, -12.538], [3.93, 7.425, -12.534], [7.166, 3.774, -11.692], [4.605, 3.787, -11.646], [5.898, 9.742, -11.522], [2.071, 9.571, -11.333], [1.98, 6.816, -11.262], [0.042, 11.52, -11.144], [4.125, 5.834, -10.496], [7.711, 5.769, -10.474], [4.011, 1.865, -10.354], [7.806, 2.026, -10.166], [6.592, 9.772, -9.133], [1.982, 5.924, -9.069], [1.23, 9.783, -9.026], [2.031, 2.0, -9.009], [5.908, 5.976, -8.954], [5.85, 1.892, -8.858], [1.916, 11.732, -7.696], [1.905, 7.873, -7.654], [5.917, 7.944, -7.64], [5.931, 11.63, -7.636], [1.992, 3.961, -7.643], [5.877, 3.953, -7.6], [3.909, -0.055, -6.304], [3.925, 3.939, -6.222], [3.905, 7.88, -6.291], [0.014, 0.004, -6.224], [0.016, 3.931, -6.247], [-0.003, 7.83, -6.211], [3.921, 1.96, -4.852], [3.921, 5.881, -4.852], [3.921, 9.802, -4.852], [0.0, 1.96, -4.852], [0.0, 5.881, -4.852], [0.0, 9.802, -4.852], [5.881, 9.802, -3.465], [5.881, 1.96, -3.465], [5.881, 5.881, -3.465], [1.96, 9.802, -3.465], [1.96, 1.96, -3.465], [1.96, 5.881, -3.465], [5.881, 0.0, -2.079], [5.881, 3.921, -2.079], [5.881, 7.841, -2.079], [1.96, 0.0, -2.079], [1.96, 3.921, -2.079], [1.96, 7.841, -2.079], [0.0, 7.841, -0.693], [0.0, 0.0, -0.693], [0.0, 3.921, -0.693], [3.921, 7.841, -0.693], [3.921, 0.0, -0.693], [3.921, 3.921, -0.693], [0.0, 9.802, 0.693], [0.0, 1.96, 0.693], [0.0, 5.881, 0.693], [3.921, 9.802, 0.693], [3.921, 1.96, 0.693], [3.921, 5.881, 0.693], [1.96, 5.881, 2.079], [1.96, 9.802, 2.079], [1.96, 1.96, 2.079], [5.881, 5.881, 2.079], [5.881, 9.802, 2.079], [5.881, 1.96, 2.079], [1.96, 7.841, 3.465], [1.96, 0.0, 3.465], [1.96, 3.921, 3.465], [5.881, 7.841, 3.465], [5.881, 0.0, 3.465], [5.881, 3.921, 3.465], [3.921, 3.921, 4.852], [3.921, 7.841, 4.852], [3.921, 0.0, 4.852], [7.841, 3.921, 4.852], [7.841, 7.841, 4.852], [7.841, 0.0, 4.852], [3.908, 5.903, 6.335], [3.92, 9.769, 6.183], [3.963, 1.957, 6.186], [7.833, 5.907, 6.326], [7.84, 9.808, 6.243], [7.85, 1.952, 6.186], [1.994, 9.719, 7.581], [5.842, 9.726, 7.585], [1.965, 1.843, 7.563], [1.936, 5.978, 7.789], [5.935, 1.851, 7.633], [5.874, 5.992, 7.78], [7.802, 0.444, 8.854], [5.377, 11.594, 8.967], [1.958, 3.891, 8.964], [5.837, 3.917, 8.97], [2.386, 11.613, 8.95], [5.865, 8.061, 9.313], [1.925, 8.061, 9.316], [3.903, 2.019, 9.326], [7.827, 2.517, 9.802], [7.813, 10.551, 10.602], [1.973, 5.896, 10.572], [5.808, 5.902, 10.581], [3.889, 4.429, 10.653], [3.885, 10.511, 10.802], [7.814, 8.183, 10.84], [3.893, 8.169, 10.852], [7.808, 4.707, 10.852], [5.982, 0.86, 11.357], [1.804, 0.853, 11.358], [1.89, 9.961, 11.856], [5.89, 9.966, 11.849], [3.893, 2.366, 11.887], [7.812, 2.586, 12.113], [5.775, 4.1, 12.698], [2.008, 4.1, 12.696], [3.891, 11.672, 12.874], [3.891, 5.937, 12.704], [7.812, 11.663, 12.906], [7.812, 5.994, 12.793], [1.947, 7.547, 12.789], [5.834, 7.55, 12.789], [3.89, 8.965, 13.551], [7.81, 8.931, 13.56], [5.825, 1.722, 13.806], [1.957, 1.721, 13.806], [1.94, 10.727, 14.307], [5.843, 10.728, 14.305], [7.811, 3.686, 14.55], [3.889, 3.671, 14.449], [1.937, 5.599, 14.808], [5.846, 5.598, 14.808], [7.812, 1.217, 15.238], [3.89, 1.202, 15.287], [7.812, 7.039, 15.26], [3.89, 7.025, 15.219], [1.937, 8.458, 15.606], [5.845, 8.458, 15.607], [7.812, 10.446, 15.907], [3.892, 10.444, 15.917], [1.935, 3.373, 16.221], [5.846, 3.373, 16.218], [1.923, 0.635, 16.66], [5.86, 0.636, 16.659], [7.813, 5.09, 16.908], [3.89, 5.056, 16.879], [1.944, 6.552, 17.635], [5.838, 6.554, 17.633], [7.812, 8.257, 17.678], [3.891, 8.265, 17.678], [7.811, 2.417, 17.681], [3.892, 2.402, 17.703], [1.929, 10.001, 17.724], [5.854, 10.001, 17.722], [7.81, 11.517, 18.47], [3.893, 11.511, 18.471], [1.931, 4.166, 18.73], [5.852, 4.167, 18.728], [1.92, 1.447, 19.154], [5.863, 1.442, 19.156], [7.807, 6.094, 19.485], [3.896, 6.098, 19.474], [1.933, 8.07, 19.76], [5.853, 8.069, 19.76], [7.803, 3.6, 20.15], [3.898, 3.607, 20.145], [7.808, 9.512, 20.07], [3.894, 9.51, 20.078], [1.931, 10.96, 20.489], [5.852, 10.965, 20.498], [7.811, 1.127, 20.915], [3.891, 1.134, 20.891], [1.93, 5.811, 21.094], [5.851, 5.83, 21.114]]}, "structure_relaxed_in_r2scan": {"lattice_angstrom": [[7.841, 0.0, 0.0], [0.0, 11.762, 0.0], [-0.087, -1.459, 37.407]], "species": ["Rh", "Rh", "Rh", "Rh", "Ti", "Rh", "Ti", "Rh", "Ti", "Rh", "Ti", "Rh", "Rh", "Rh", "Rh", "Rh", "Ti", "Ti", "Si", "Rh", "Rh", "Rh", "Rh", "Si", "Si", "Si", "Si", "Si", "Si", "Ge", "Rh", "Ge", "Ge", "Ge", "Ge", "Ge", "Si", "Si", "Si", "Si", "Si", "Si", "Ge", "Ge", "Ge", "Ge", "Ge", "Ge", "Si", "Si", "Si", "Si", "Si", "Si", "Ge", "Ge", "Ge", "Ge", "Ge", "Ge", "Si", "Si", "Si", "Si", "Si", "Si", "Ge", "Ge", "Ge", "Ge", "Ge", "Ge", "Si", "Si", "Si", "Si", "Si", "Si", "Ge", "Ge", "Ge", "Ge", "Ge", "Ge", "Si", "Si", "Si", "Si", "Si", "Si", "Ge", "Ge", "Ge", "Ge", "Ge", "Ge", "Si", "Si", "Si", "Si", "Si", "Si", "Ge", "Ge", "Ge", "Ge", "Ge", "Ge", "Si", "Si", "Si", "Si", "Si", "Si", "Rh", "Ge", "Ge", "Ge", "Ge", "Ge", "Ge", "Ti", "Si", "Si", "Rh", "Rh", "Si", "Si", "Rh", "Rh", "Si", "Ti", "Ti", "Rh", "Rh", "Rh", "Rh", "Ti", "Ti", "Rh", "Rh", "Rh", "Rh", "Ti", "Ti", "Rh", "Rh", "Rh", "Rh", "Ti", "Ti", "Rh", "Rh", "Rh", "Rh", "Ti", "Ti", "Ti", "Ti", "Rh", "Rh", "Rh", "Rh", "Ti", "Ti", "Rh", "Rh", "Rh", "Rh", "Ti", "Ti", "Rh", "Rh", "Rh", "Rh", "Ti", "Ti", "Rh", "Rh", "Rh", "Rh", "Ti", "Ti", "Rh", "Rh", "Rh", "Rh", "Ti", "Ti", "Ti", "Ti", "Rh", "Rh", "Rh", "Rh", "Ti", "Ti"], "cartesian_positions_angstrom": [[1.995, 4.46, -15.68], [5.91, 4.46, -15.656], [0.033, 8.859, -15.584], [3.959, 8.848, -15.57], [2.002, 10.331, -14.904], [0.033, 0.164, -14.863], [5.909, 10.333, -14.896], [3.958, 0.167, -14.827], [5.883, 2.068, -14.669], [0.045, 6.226, -14.699], [2.025, 2.045, -14.633], [3.944, 6.209, -14.689], [0.028, 3.653, -13.87], [3.946, 3.602, -13.846], [2.005, 7.976, -13.818], [5.909, 7.969, -13.802], [5.888, 5.422, -13.193], [1.999, 5.237, -13.225], [0.057, 1.53, -12.868], [0.002, 9.754, -12.939], [1.958, 0.066, -12.827], [5.95, 0.112, -12.841], [4.006, 9.778, -12.869], [3.932, 1.374, -12.719], [0.016, 7.416, -12.544], [3.969, 7.438, -12.531], [7.168, 3.781, -11.645], [4.604, 3.786, -11.607], [5.905, 9.81, -11.486], [2.061, 9.598, -11.386], [1.972, 6.83, -11.228], [0.056, 11.488, -11.098], [4.16, 5.88, -10.543], [7.65, 5.838, -10.535], [4.003, 1.862, -10.329], [7.792, 2.035, -10.147], [6.589, 9.747, -9.109], [1.973, 5.91, -9.076], [1.216, 9.759, -9.035], [2.02, 1.985, -8.982], [5.899, 5.978, -8.935], [5.846, 1.86, -8.836], [1.912, 11.703, -7.693], [1.922, 7.867, -7.665], [5.91, 7.933, -7.619], [5.938, 11.609, -7.617], [1.984, 3.96, -7.653], [5.87, 3.939, -7.617], [3.911, -0.059, -6.294], [3.922, 3.939, -6.227], [3.906, 7.871, -6.274], [0.018, 0.004, -6.214], [0.008, 3.931, -6.25], [0.007, 7.827, -6.214], [3.921, 1.96, -4.852], [3.921, 5.881, -4.852], [3.921, 9.802, -4.852], [0.0, 1.96, -4.852], [0.0, 5.881, -4.852], [0.0, 9.802, -4.852], [5.881, 9.802, -3.465], [5.881, 1.96, -3.465], [5.881, 5.881, -3.465], [1.96, 9.802, -3.465], [1.96, 1.96, -3.465], [1.96, 5.881, -3.465], [5.881, 0.0, -2.079], [5.881, 3.921, -2.079], [5.881, 7.841, -2.079], [1.96, 0.0, -2.079], [1.96, 3.921, -2.079], [1.96, 7.841, -2.079], [0.0, 7.841, -0.693], [0.0, 0.0, -0.693], [0.0, 3.921, -0.693], [3.921, 7.841, -0.693], [3.921, 0.0, -0.693], [3.921, 3.921, -0.693], [0.0, 9.802, 0.693], [0.0, 1.96, 0.693], [0.0, 5.881, 0.693], [3.921, 9.802, 0.693], [3.921, 1.96, 0.693], [3.921, 5.881, 0.693], [1.96, 5.881, 2.079], [1.96, 9.802, 2.079], [1.96, 1.96, 2.079], [5.881, 5.881, 2.079], [5.881, 9.802, 2.079], [5.881, 1.96, 2.079], [1.96, 7.841, 3.465], [1.96, 0.0, 3.465], [1.96, 3.921, 3.465], [5.881, 7.841, 3.465], [5.881, 0.0, 3.465], [5.881, 3.921, 3.465], [3.921, 3.921, 4.852], [3.921, 7.841, 4.852], [3.921, 0.0, 4.852], [7.841, 3.921, 4.852], [7.841, 7.841, 4.852], [7.841, 0.0, 4.852], [3.858, 5.906, 6.291], [3.924, 9.763, 6.225], [4.199, 1.964, 6.195], [7.834, 5.915, 6.273], [7.833, 9.811, 6.28], [7.853, 1.986, 6.184], [1.979, 9.751, 7.643], [5.841, 9.746, 7.689], [2.121, 1.983, 7.29], [1.902, 6.028, 7.757], [6.143, 1.95, 7.898], [5.851, 6.07, 7.626], [7.439, 0.316, 9.111], [4.963, 11.577, 8.947], [1.891, 3.897, 8.89], [5.795, 4.11, 8.974], [2.092, 11.831, 8.819], [5.838, 7.918, 9.308], [1.906, 8.032, 9.395], [3.782, 2.058, 9.29], [7.93, 2.445, 9.802], [7.766, 10.383, 10.728], [1.928, 5.793, 10.681], [5.752, 5.825, 10.877], [3.847, 4.345, 10.653], [3.908, 10.401, 10.841], [7.76, 8.057, 10.977], [3.886, 8.068, 11.003], [7.739, 4.604, 10.879], [5.931, 0.727, 11.358], [1.743, 0.73, 11.334], [1.895, 9.869, 11.964], [5.852, 9.844, 12.047], [3.869, 2.293, 11.91], [7.768, 2.484, 12.118], [5.723, 3.962, 12.713], [1.976, 3.973, 12.699], [3.865, 11.594, 12.925], [3.822, 5.827, 12.84], [7.784, 11.576, 12.982], [7.796, 5.863, 12.885], [1.91, 7.438, 12.83], [5.809, 7.445, 12.907], [3.852, 8.918, 13.683], [7.812, 8.89, 13.681], [5.796, 1.602, 13.846], [1.931, 1.611, 13.817], [1.922, 10.672, 14.406], [5.806, 10.67, 14.431], [7.781, 3.543, 14.584], [3.857, 3.541, 14.527], [1.893, 5.472, 14.884], [5.823, 5.479, 14.875], [7.79, 1.133, 15.301], [3.857, 1.109, 15.358], [7.791, 6.972, 15.315], [3.853, 6.933, 15.282], [1.916, 8.408, 15.71], [5.816, 8.402, 15.706], [7.792, 10.384, 16.044], [3.861, 10.383, 16.061], [1.902, 3.267, 16.249], [5.823, 3.26, 16.246], [1.894, 0.555, 16.782], [5.837, 0.554, 16.778], [7.781, 4.968, 16.936], [3.867, 4.946, 16.924], [1.914, 6.434, 17.662], [5.817, 6.437, 17.658], [7.787, 8.152, 17.75], [3.867, 8.153, 17.751], [7.785, 2.317, 17.765], [3.867, 2.31, 17.766], [1.901, 9.922, 17.827], [5.832, 9.923, 17.824], [7.784, 11.438, 18.594], [3.868, 11.435, 18.596], [1.907, 4.049, 18.752], [5.825, 4.046, 18.763], [1.902, 1.353, 19.27], [5.83, 1.353, 19.271], [7.787, 5.944, 19.502], [3.868, 5.946, 19.499], [1.908, 7.924, 19.805], [5.826, 7.921, 19.809], [7.787, 3.489, 20.214], [3.865, 3.496, 20.213], [7.787, 9.381, 20.12], [3.87, 9.388, 20.126], [1.907, 10.871, 20.586], [5.829, 10.878, 20.598], [7.794, 1.06, 21.011], [3.86, 1.058, 21.0], [1.905, 5.681, 21.138], [5.828, 5.673, 21.145]]}}], "notes_on_the_results": {"notes": ["the chemical potentials given are in the middle of the range that the two crystals allow; the search could add or remove atoms at those, as if from a reservoir, and the interface energy includes what that gained; had the two crystals been their only source, with pure elements left over, the same cells would give about 0.7 J/m², or less if those elements reacted in turn", "in all of its cells the two crystals have mixed, so the interface isn't abrupt: the barrier there is that of the mixed layer found, and not of the contact's own crystal and face, and the interface energy includes the heat of that reaction, as far as this thin cell and short search let it go"]}, "run_times": ["structure search with the learned potential PET-MAD, 2 runs (178 to 197 atoms): 1,040 to 1,110 s each on 16 vCPUs (AMD EPYC).", "r²SCAN relaxation in our DFT code, 2 runs (178 to 197 atoms): 657 to 2,558 s each on 16 vCPUs (Intel Xeon).", "r²SCAN single point in our DFT code (178 atoms): 343 s on 60 vCPUs (AMD EPYC).", "r²SCAN single point in our DFT code (197 atoms): 97 s on 60 vCPUs (AMD EPYC)."]}